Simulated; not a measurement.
{"formula": "GdCrTeO6", "space_group": "P-31c", "property": "magnetic ground state among collinear orders", "method": {"name": "r²SCAN+U (U = 1 eV on Cr)", "program": "dft", "known_error": "On oxides and halides with a U in our tests, it told rightly whether a magnet has a net moment or is an antiferromagnet in 158 of 184, missed measured ordered moments by 0.3 μB on average, and gave an order to 10 of 11 that really have none. Its competing phases and elements may have used one too. Put on one zero, their energies agreed within 0.13 meV per atom in nine of ten, but about one magnetic run in fifty ended in another state."}, "notes": ["The moments are spins alone, and a site's is that within a sphere whose radius is about 0.4 of its atom's shortest bond.", "The values with spin–orbit coupling rest on a further run, with no atom moved and the spins started along c. All the others leave it out.", "In our tests on oxides, the gap in r²SCAN with a U missed measured ones by 0.5 eV on average, and was about as often too wide as too narrow."], "caution": "Some of these results are doubtful; see the notes after them.", "structure": {"cell": {"a": 5.137, "c": 9.899}, "sites": [["Gd", "2b", 0, 0, 0], ["Cr", "2c", "1/3", "2/3", 0.25], ["Te", "2d", "2/3", "1/3", 0.25], ["O", "12i", 0.0089, 0.3684, 0.6418]], "relaxed_in": "r²SCAN+U (U = 1 eV on Cr)", "starting_structure": "a calculated one from the Materials Project"}, "values": {"magnetic_order": "antiferromagnetic", "kind_of_order_is_decided_in_this_method": true, "net_moment_μB_per_formula_unit": 0.0, "site_moments_μB": {"Gd": [6.88, -6.88], "Cr": [2.43, -2.43]}, "with_spin_orbit": {"sizes_of_spin_moments_μB": {"Gd": 6.84, "Cr": 2.42}}, "without_it_on_the_same_k_points": {"sizes_of_spin_moments_μB": {"Gd": 6.88, "Cr": 2.43}}, "list_of_orders": [{"order": "the ground state's order (spins opposed in 2/3 of the Cr–Cr pairs at 5.14 Å, 2/3 at 5.77 Å, none of the Gd–Gd pairs at 4.95 Å and 2/3 of the Cr–Gd pairs at 3.86 Å)", "energy_meV_per_magnetic_atom": -3.3}, {"order": "spins opposed in 2/3 of the Cr–Cr pairs at 5.14 Å, 1/3 at 5.77 Å, all of the Gd–Gd pairs at 4.95 Å and half of the Cr–Gd pairs at 3.86 Å", "energy_meV_per_magnetic_atom": -3.2}, {"order": "spins opposed in 2/3 of the Cr–Cr pairs at 5.14 Å, 2/3 at 5.77 Å, none of the Gd–Gd pairs at 4.95 Å and 1/3 of the Cr–Gd pairs at 3.86 Å", "energy_meV_per_magnetic_atom": -2.9}, {"order": "Cr opposed to Gd (spins opposed in none of the Cr–Cr pairs at 5.14 Å, none at 5.77 Å, none of the Gd–Gd pairs at 4.95 Å and all of the Cr–Gd pairs at 3.86 Å)", "energy_meV_per_magnetic_atom": -1.2}, {"order": "parallel spins", "energy_meV_per_magnetic_atom": 0}]}, "ground_state": {"method": "r²SCAN+U", "program": "dft", "energy_above_hull_meV_per_atom": 0}, "notes_on_the_results": {"notes": ["By their coarse meshes of k-points, the list's energies can be several meV off.", "Learned potentials relaxed some other structures of this formula and put them higher, and DFT didn't calculate them, so one may still be lower.", "Cr spins are opposed in 2/3 of the Cr–Cr pairs at 5.14 Å and in 2/3 at 5.77 Å. Gd spins are parallel out to 4.95 Å, and opposed in 2/3 of the Gd–Gd pairs at 5.14 Å and in 2/3 at 7.13 Å. The spins form alternating (110) layers, 2.6 Å apart.", "This is the lowest state found from eight collinear starts. The list's distances and energies, per Gd or Cr atom, are from rougher runs with fewer k-points, on the structure relaxed from parallel spins. With the full k-points, and relaxed only where that promised a gain, this state lies 3.3 meV per Gd or Cr atom below parallel spins. Relaxing this order promised next to no gain, so its structure is the one to which the parallel start relaxed. The list leaves out further states, from −0.6 up."]}}